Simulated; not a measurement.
{"formula": "Sr3Mg2Cu2As4", "space_group": "P-3m1", "property": "band gap under pressure", "method": {"name": "r²SCAN, from cells of slightly less and more volume with the shape and atoms relaxed, at 0 K", "program": "dft", "known_error": "In our tests of r²SCAN on nine mostly stiff crystals without moments, the gap's dE/d ln V was on average 1.0 eV from the measured one and its dE/dP 7 meV per GPa, though a soft crystal's error per GPa can be many times that."}, "caution": "Some of these results are doubtful; see the notes after them.", "structure": {"cell": {"a": 4.317, "c": 15.979}, "sites": [["Sr", "1a", 0, 0, 0], ["Sr", "2c", 0, 0, 0.265], ["Mg", "2d", "1/3", "2/3", 0.4405], ["Cu", "2d", "1/3", "2/3", 0.867], ["As", "2d", "1/3", "2/3", 0.1325], ["As", "2d", "1/3", "2/3", 0.6113]], "relaxed_in": "r²SCAN", "starting_structure": "a calculated one from the Alexandria database"}, "values": {"gap_slope_with_pressure_meV_per_GPa": -5.6, "gap_slope_with_log_volume_eV": 0.32, "least_direct_gap_slope_with_log_volume_eV": -4.93, "hydrostatic_bulk_modulus_GPa": 57.6}, "ground_state": {"method": "r²SCAN", "program": "dft", "energy_above_hull_meV_per_atom": 7, "band_gap_eV": 0.59, "magnetic_order": "none"}, "notes_on_the_results": {"notes": ["With 2% less and more volume (steps of 0.02 in ln V), and the shape and atoms relaxed, the pressure changes by +1.20 and −1.10 GPa, which is a bulk modulus of 57.6 GPa. Each 1% of volume changes a by 0.28% and c by 0.43%.", "The r²SCAN gap changes by −6 meV when squeezed and by +7 meV when stretched, so dE/d ln V is 0.32 eV and dE/dP is −5.6 meV per GPa.", "The least direct gap changes by +100 meV when squeezed and by −97 meV when stretched, so its dE/d ln V is −4.93 eV and its dE/dP is 85.6 meV per GPa.", "A slope of under 1 eV in the volume is within the method's error, so even its sign is unsure.", "The remaining notes are on the crystal's structure and ground state.", "At its size, the gap in r²SCAN is typically 20 to 40% too narrow, by our tests, and can be under half the real one."]}, "run_times": {"this_property": ["r²SCAN relaxation in a fixed cell, 5 runs (11 atoms, 225 k-points): from 7 s (1 step) to 15 s (4 steps) on 16 vCPUs (AMD EPYC), summing to 53 s.", "r²SCAN single point with band energies, 3 runs (11 atoms, 98 k-points, bands at 27 k-points): 18 to 20 s each on 4 vCPUs (AMD EPYC), summing to 58 s.", "Together these used 18 vCPU-minutes."]}}